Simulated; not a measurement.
{"formula": "Ti3Co2Ir", "space_group": "P4/mmm", "property": "Mössbauer parameters", "of": {"nucleus": "193Ir"}, "method": {"name": "r²SCAN", "program": "dft", "known_error": "These runs use the DFT code's usual PAW data, as the ground state did."}, "notes": ["The hyperfine field rests on the calculated magnetic order, leaves out its orbital and dipolar parts, which can be as large, and isn't given as a value. It has hardly been tested at this nucleus, and may be several times off.", "Spin–orbit coupling is left out, which can move the gradients at and beside Ir. In our tests it moved some heavy elements' by next to nothing, and Bi's in Bi₂Se₃ by over half.", "The gradients are those of the magnetic state, whose order, uneven filling of the orbitals or slight distortion can give a site a gradient or an asymmetry that the structure's symmetry forbids.", "The remaining notes are on the crystal's structure and ground state.", "r²SCAN puts the magnetic metals Cr, Fe and Co too low in energy beside many of their compounds, so one that has been made can seem unstable, most of all where that element is among its competing phases.", "r²SCAN can give a metal moments that are too large, or that the real one lacks, and can choose the wrong order."], "caution": "The crystal's structure or ground state is in some doubt; see the notes after the results.", "values": {"sites": {"Ir": {"isomer_shift_mm_per_s": 1.4, "quadrupole_splitting_mm_per_s": -1.85, "Vzz_1e21_V_per_m2": -12.0, "asymmetry": 0, "Vzz_axis": "along c", "contact_hyperfine_field_T": null}}}, "structure": {"cell": {"a": 3.017, "c": 9.143}, "sites": [["Ti", "1a", 0, 0, 0], ["Ti", "2g", 0, 0, 0.3223], ["Co", "2h", 0.5, 0.5, 0.165], ["Ir", "1d", 0.5, 0.5, 0.5]], "relaxed_in": "r²SCAN", "starting_structure": "a calculated one from the Alexandria database"}, "ground_state": {"method": "r²SCAN", "program": "dft", "energy_above_hull_meV_per_atom": 24, "magnetic_order": "ferromagnetic", "kind_of_order_is_decided_in_this_method": false}, "notes_on_the_results": {"notes": ["The parameters are for atoms at rest. Velocities are for the γ ray of 73 keV. The splitting has the sign of eQVzz, for the ground level's tabulated quadrupole moment Q of +751 mb (Stone, IAEA, INDC(NDS)-0833, 2021).", "At Ir the calculation gives a contact hyperfine field of +21.2 T, counted as positive along the crystal's net spin moment.", "By Löwdin's projections in the DFT code, Ir's d orbitals hold 7.99 electrons, and dxy + dx²−y² − (dxz + dyz)/2 − dz² is +0.02, with z along the axis of Vzz. These counts move charge from anions to cations, so they compare only between sites with like neighbours, and to about 0.03 electron. A positive imbalance makes Vzz more positive, but uneven p orbitals, which aren't counted, often outweigh it.", "The isomer shift is against Ir metal, from the density at the nucleus by a straight line that is fitted to the measured shifts of 7 sites. So few sites make the known error itself unsure, and five of them are complex ions, which we calculated in salts of our own choice.", "The remaining notes are on the crystal's structure and ground state.", "The magnetic order is undecided, since the lowest states are too close to rank with confidence."]}, "run_times": {"this_property": ["r²SCAN single point with electric field gradients (6 atoms, 4,704 k-points, spin-polarised): 10 min on 4 vCPUs (Intel Xeon).", "r²SCAN single point with electric field gradients on a coarser k-mesh as a check (6 atoms, 2,250 k-points, spin-polarised): 2.8 min on 4 vCPUs (Intel Xeon).", "r²SCAN single point (6 atoms, 1,024 k-points, spin-polarised): 85 s on 4 vCPUs (Intel Xeon).", "Together these used 57 vCPU-minutes."]}}